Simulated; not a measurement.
{"material": "amorphous Ge₁₇Sn₁₄Se₆₉", "nominal_atomic_percent": {"Ge": 17.0, "Se": 69.0, "Sn": 14.0}, "how_its_cells_were_made": "A learned potential (a NEP) cooled 6 melts of about 100 atoms (starting temperature 1200 K) at 0.7 K/ps, under 0.3 GPa, and another, PET-MAD, annealed them. VASP, in r²SCAN+rVV10 without spin, then relaxed each glass's atoms and volume at 0 K. The melts were cooled under a load, which was chosen to bring six trial glasses near their measured densities. So fast a quench leaves more disorder than a real glass has, and the composition may really crystallise or unmix.", "cell": "Number 6 of 6. One cell's values scatter about the glass's.", "atoms_in_the_cell": {"Ge": 17, "Se": 69, "Sn": 14}, "structure": {"method": "A learned potential's quench, last relaxed in r²SCAN+rVV10 by our DFT code.", "cubic_cell_side_angstrom": 14.583, "positions_angstrom": {"Ge": [[2.9, 6.22, 14.06], [3.49, 1.65, 7.15], [7.58, 13.47, 4.85], [8.31, 5.64, 13.49], [6.65, 13.64, 12.63], [5.81, 7.48, 1.1], [9.5, 4.19, 6.54], [13.85, 12.74, 6.34], [8.86, 13.83, 1.59], [7.49, 8.94, 9.64], [13.44, 10.06, 11.85], [9.8, 10.41, 10.87], [13.25, 8.17, 3.32], [9.02, 11.74, 7.72], [3.85, 12.28, 10.6], [1.88, 4.64, 5.77], [13.47, 9.98, 0.8]], "Se": [[3.61, 12.24, 14.06], [6.22, 5.58, 2.46], [13.54, 13.21, 2.5], [14.38, 0.22, 5.24], [5.63, 1.83, 8.2], [14.21, 8.64, 13.59], [5.68, 7.51, 9.66], [3.54, 8.1, 0.82], [12.1, 0.35, 11.93], [13.07, 12.28, 0.34], [7.01, 10.47, 7.87], [7.12, 9.39, 1.58], [6.65, 0.16, 1.84], [11.48, 9.34, 2.13], [0.91, 0.14, 13.74], [13.29, 8.0, 5.61], [8.25, 4.45, 11.47], [4.56, 4.51, 14.47], [4.18, 3.87, 11.04], [11.26, 10.41, 12.69], [14.31, 2.52, 2.67], [6.01, 1.33, 12.77], [7.13, 4.5, 6.18], [0.97, 11.25, 5.6], [5.72, 11.98, 4.8], [2.63, 14.31, 10.72], [9.19, 12.4, 3.47], [0.47, 9.39, 2.44], [0.74, 5.62, 11.05], [13.41, 3.52, 9.79], [3.0, 5.87, 7.5], [10.12, 12.42, 9.69], [12.22, 3.95, 13.93], [14.25, 3.93, 6.34], [11.72, 12.48, 5.36], [10.17, 1.68, 11.57], [9.0, 12.04, 0.06], [3.32, 2.84, 5.12], [4.95, 8.21, 5.08], [0.75, 5.62, 0.18], [1.54, 2.08, 8.46], [3.56, 10.69, 12.31], [5.94, 12.2, 14.4], [9.02, 13.54, 12.84], [10.63, 3.66, 4.55], [8.77, 8.34, 5.0], [12.8, 5.94, 2.6], [8.41, 13.91, 7.0], [7.63, 10.09, 11.74], [9.86, 8.49, 9.45], [3.53, 2.81, 1.23], [3.08, 10.92, 8.79], [13.81, 9.16, 9.7], [10.67, 0.77, 1.32], [2.01, 5.99, 3.85], [3.76, 13.94, 6.71], [9.5, 2.76, 8.38], [13.9, 13.25, 8.61], [2.54, 7.03, 11.83], [8.32, 3.93, 0.61], [10.08, 7.14, 13.8], [6.09, 13.11, 10.32], [10.7, 6.12, 7.21], [0.11, 12.07, 11.91], [2.95, 14.1, 2.64], [1.23, 2.33, 12.99], [6.26, 6.89, 13.42], [10.65, 10.64, 6.33], [7.13, 1.04, 3.97]], "Sn": [[2.0, 13.53, 4.93], [6.9, 6.58, 4.73], [6.42, 4.88, 9.42], [10.12, 2.5, 14.06], [12.45, 5.47, 5.26], [10.84, 4.65, 9.86], [4.71, 1.26, 10.56], [10.03, 6.82, 1.85], [2.24, 4.34, 9.42], [0.69, 0.36, 1.7], [0.65, 11.32, 9.51], [1.56, 4.17, 2.09], [13.41, 2.57, 12.13], [6.76, 9.75, 4.13]]}}, "density": {"method": "The volume that VASP's r²SCAN+rVV10 gave after the learned potential's quench.", "known_error": "It was about 4% under the measured density in 32 chalcogenide glasses and films.", "g_per_cm3": 4.47}, "thermal_conductivity": {"method": "Calculated by the harmonic theory of Allen and Feldman, in r²SCAN+rVV10 without spin, by our plane-wave PAW DFT code. That relaxed the cell's atoms again at its volume, to 0.003 eV/Å, and found its force constants by perturbation theory, at 300 eV and Γ. They were interpolated to 4×4×4 wavevectors, with the long-ranged forces of the Born charges. A mode's diffusivity sums its couplings to the others by the heat flux, and we gave that sum's delta function a Gaussian's standard deviation of 0.38 meV, which is four spacings of the lower half of the modes. The modes have Bose–Einstein statistics, and the structure is frozen at every temperature. Anharmonicity, the long free paths of sound waves, any electrons' heat and a film's interfaces are left out.", "known_error": "It usually reads low, and it failed its check on changes. For about 35 chalcogenide glasses and films at room temperature, it gave a median of about 0.75 of the measured value, and 0.6 to 1.15 for eight in ten. Most bulk selenides read about 0.7, as did Ge₂Sb₂Te₅, the best-measured film, while one laboratory's films and two Te-rich glasses mostly read high. It followed the changes among bulk Ge–Ga–Se glasses, but among like tellurides it did worse than assuming none. Other temperatures are unchecked, and many such glasses soften or crystallise below 600 K.", "at_300_k_w_per_m_k": 0.133, "along_x_y_and_z_at_300_k_w_per_m_k": [0.121, 0.11, 0.168], "by_temperature_w_per_m_k": {"100 K": 0.12, "150 K": 0.127, "200 K": 0.13, "250 K": 0.132, "300 K": 0.133, "400 K": 0.134, "500 K": 0.135, "600 K": 0.135}}, "dielectric_response": {"method": "Perturbation theory in r²SCAN+rVV10 by our DFT code, on one shifted k-point, with the ions' part from the harmonic modes at Γ. One soft mode can dominate that part in a cell.", "known_error": "These weren't checked against measurements, and defect levels in a quenched cell's gap can inflate them. In 99 chalcogenide cells the electronic constant was a median 6% above that of a method in VASP, and the static one 9%.", "electronic_dielectric_constant": 6.86, "static_dielectric_constant": 11.2, "mean_born_charges_e": {"Ge": 2.41, "Se": -1.17, "Sn": 2.83}}, "run_times": ["r²SCAN+rVV10 relaxation, perturbation theory with a field and Allen–Feldman sums in our DFT code (100 atoms): 1,087 s on 16 vCPUs (AMD EPYC)."]}